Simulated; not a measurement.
{"step": "SiI3OH* → SiI3* + OH*", "face": "Mo₅Si₃(110)", "about": "Part of a network of reactions for the thermal atomic layer deposition of Mo5Si3 on itself. The slab was cut from the crystal at rev-vdW-DF2's lattice (a = 9.661, c = 4.905 Å), and is 6.8 Å thick, with its lowest 39% of atoms held and Si outermost. In rev-vdW-DF2 it had the lowest surface energy of 18 endings of 3 low-index faces that aren't polar, each in its smallest cell, at chemical potentials midway between those of the film's equilibria with its two neighbouring solids. In rev-vdW-DF2's tests of this slab with Cl, CO and an adatom, a finer k-mesh than the energies' moved an energy of adsorption by up to 0.01 eV (0.7%), a wider cell (where the site was the same) by 0.010 eV (0.5%), and more held layers by 0.11 eV (5.8%), where the percentages are of those energies' mean size.", "method": "Plane-wave PAW DFT in our DFT code. rev-vdW-DF2 made the structures and vibrations, from starts that learned potentials proposed, and r²SCAN+rVV10, optB88-vdW and RPBE are single points on those structures. optB88-vdW is close kin to rev-vdW-DF2, so their agreement shows little, and RPBE has no dispersion, so it binds large fragments too weakly. A star marks what is adsorbed. Each fragment is alone in its cell on a clean face, where a film that grows is crowded and rough. Energies are electronic, with no zero-point energy unless they say so. The slab is Mo30Si24, with its lowest 21 atoms held, in a cell of 1.01 nm² by 25 Å, with a dipole correction. Its k-mesh is 2×2 shifted for structures and 3×3 for energies, which are extrapolated from a Gaussian smearing of 0.2 eV. Each energy had a search for lower electronic states. rev-vdW-DF2's also tested for a magnet, and the other methods have spin only where it found one. Wavenumbers are with the slab held still, so by the reduced mass the stretch of a bond to one of its atoms is too low, by up to about half where that atom is much the lighter. Reactants and products are each at their lowest found, and apart, from runs that aren't among those timed here. For a metal complex that any cycle doses, a whole silane, H2, O2, O3 and N2O, that is only among the forms in which it lands from the gas. Free molecules and solids were relaxed in rev-vdW-DF2 too, in cells and meshes of their own, and each method has one cutoff for them and the slab. Atoms count as bonded within 1.22 times the sum of their covalent radii plus 0.1 Å, and hollows of different stacking aren't told apart.", "search": "The learned potential PET-MAD began 36 scans and 80 guesses with the bonds half made, and refined the lowest. Another learned potential climbed from 32 copies of the lowest tops. DFT tried 2 of the lowest paths, and a lower one may exist. Moves between sites and conformers are taken to be faster than the step. One calculator jumped between all these structures, which is the likely cause of any warning on its trajectory's energy.", "known_errors": ["Against 15 barriers of small molecules on Ru, Rh, Ir and NiAl, derived from measurements (three are those of functionals that match molecular beams, one of them RPBE), the mean absolute error was 0.41 eV (46% of the mean size) in rev-vdW-DF2, 0.50 (55%) in r²SCAN+rVV10, 0.35 (39%) in optB88-vdW and 0.16 (18%) in RPBE. On average rev-vdW-DF2 put the 7 from the gas 0.56 eV (77%) too low, the 5 splittings on the surface 0.29 eV (31%) too low and the 3 recombinations 0.28 eV (22%) too high. In rev-vdW-DF2, 29 differences between them of over 0.2 eV (0.87 on average) were 58% off, and 86% had the right sign. So rev-vdW-DF2 missed our pass mark (0.2 eV and 25%, with differences under 50% off and 85% right in sign). RPBE met it. Trends between faces are barely tested. No measured case had a halogen, a precursor or a large ligand, or was on Mo or a silicide.", "A random 162 steps were searched again on PET-MAD alone, about three times as hard and from another seed. In rev-vdW-DF2 its top was over 0.1 eV lower (about 14% of a typical barrier) in 24, and that much higher in 11. Only 10 of the lower ones were converged saddles that lead to the products, and those were at most 0.5 eV lower.", "As a test of the program alone, VASP made r²SCAN+rVV10 single points on the same structures for 1099 steps of smaller fragments without spin. Its barriers differed from our DFT code's by a mean 0.004 eV (0.6% of their mean size), and by at most 0.03."], "outcome": "On the lowest proposed path DFT couldn't converge this step's saddle, so the barrier is only an estimate, which may be too high or too low. The top is no stationary point: DFT relaxed it with its reacting coordinates held where PET-MAD's path was highest, and with springs on any other bond within the adsorbate that was about to part. ", "reaction_energy_eV": {"rev-vdW-DF2": -1.15, "r²SCAN+rVV10": -0.93, "optB88-vdW": -1.05, "RPBE": -0.32, "range": "0.83 eV, 96% of their mean size (0.22 eV without RPBE)", "signs": "agree"}, "in_rev-vdW-DF2": {"apart": {"SiI3OH*": "I to 2 Mo", "SiI3*": "I to 2 Mo (×2); Si to 1 Si", "OH*": "O to 2 Mo"}, "at_the_top": {"bonds_to_the_slab_Å": {"I5–Mo(s)": [2.83, 2.85]}, "own_bonds_Å": {"O1–H2": 0.97, "O1–Si3": 1.67, "Si3–I4": 2.46, "Si3–I5": 2.69, "Si3–I6": 2.49}, "bader_charge_e": -0.09, "bader_charges_e": {"O1": -1.36, "H2": 0.58, "Si3": 1.72, "I4": -0.41, "I5": -0.26, "I6": -0.37}, "work_function_eV": {"clean": 4.92, "with_it": 4.35}, "d_band_centre_of_the_bonded_atoms_when_clean_eV": -0.32, "largest_move_of_a_slab_atom_Å": 0.13, "wavenumbers_cm-1": "13 14 19 28 35 60 76 89 103 127 154 179 247 319 385 758 847 3685", "structure_Å": "O1 0.00 0.00 4.67; H2 -0.31 -0.92 4.61; Si3 0.94 0.53 3.40; I4 2.25 2.46 4.20; I5 -0.72 1.57 1.56; I6 2.28 -1.28 2.34; Mo(s) 0.51 2.29 -0.88; Mo(s) -1.35 0.27 -0.89"}}, "notes": ["SiI3OH* is taken as it lands from the gas, with no full bond from its Si to the slab. A form with one may be much lower, and may be the one in which it lands on another face.", "In RPBE the reactant lies above the free molecule at this structure, so that method's rates here mean little."], "run_times": ["a search for a fragment's poses with the learned potential PET-MAD (60 atoms): 492 s on 16 vCPUs (AMD EPYC).", "a search for a step's saddles with the learned potential PET-MAD (60 atoms): 2,497 s on 16 vCPUs (AMD EPYC).", "rev-vdW-DF2 search for a saddle and its ends in our DFT code, with the learned potential PET-MAD choosing the steps (60 atoms): 2,974 s on 16 vCPUs (Intel Xeon).", "rev-vdW-DF2 relaxation of a slab in our DFT code (54 atoms): 20 s on 16 vCPUs (AMD EPYC).", "rev-vdW-DF2 single point on a slab in our DFT code, with a search for lower electronic states, 3 runs (54 to 60 atoms): 17 to 183 s each on 16 vCPUs (AMD EPYC, Intel Xeon).", "r²SCAN+rVV10 single point on a slab in our DFT code, with a search for lower electronic states, 2 runs (54 to 60 atoms): 51 to 115 s each on 16 vCPUs (AMD EPYC, Intel Xeon).", "optB88-vdW single point on a slab in our DFT code, with a search for lower electronic states, 2 runs (54 to 60 atoms): 32 to 41 s each on 16 vCPUs (AMD EPYC, Intel Xeon).", "RPBE single point on a slab in our DFT code, with a search for lower electronic states, 2 runs (54 to 60 atoms): 34 to 41 s each on 16 vCPUs (Intel Xeon).", "searches for saddles and their ends with a learned potential, and not DFT (60 atoms): 44 s on one shared H100.", "rev-vdW-DF2 force constants of an adsorbate by finite differences in our DFT code (60 atoms): 322 s on 16 vCPUs (AMD EPYC)."]}